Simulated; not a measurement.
{"material": "amorphous SiO₂/largely crystalline HfO₂ with an oxide layer of Zr, at 3.6×10¹⁴ cations/cm²", "family": "thinner and thicker dipole layers between amorphous silica and largely crystalline hafnia", "design": {"dopant": "Zr", "codopant": null, "share": 50, "cations": 4}, "added_cations_1e14_per_cm2": {"Zr": 3.63}, "method": "Learned potentials made this structure. NEP89 quenched the two films, and PET-MAD relaxed them, and then, with every mass set to 25 u, melted the middle of the stack at 5000 K, held it at 3200 K for 4.5 ps, cooled it to 1400 K in 9 ps and then to 100 K, and relaxed it. r²SCAN at 500 eV (PAW, Γ point, dipole correction) then relaxed it for up to 12 steps, towards 0.12 eV/Å. Atoms tagged 0 stayed where the potentials put them, and those tagged 2 moved as one body. The undoped stacks' and crystalline oxides' values were calculated beforehand in the DFT code, with the same PAW files. A threshold shift is the vacuum step of a blank, which is the same stack with a layer of HfO₂, less this stack's. The blank's layer has as many cations as this one. What HSE06 adds to the blank is taken from a blank with eight. No cell was tested for whether bonds still join the silica to the hafnia.", "check_against_measurements": "At this dose the method failed its check. With La, Al and Y, mean shifts from the blank were 0.165 V off, where predicting no shift gives 0.166, though the three came out in the measured order. From the stack with no layer, which wasn't the check's zero, they were 0.05 V off. The measured values were interpolated or scaled from other doses, and the other elements and quantities are unchecked at this one. No measured shift was compared for Zr.", "limits": "There is no silicon channel, gate metal or fixed charge, and the layer was put at the interface by hand. The potentials have no explicit long-range electrostatics. PET-MAD's energies favour large dipoles more than r²SCAN's do, so it probably exaggerates differences between layers. The slab's free faces can set its gap. The melt's height is fixed by an assumed volume for each oxide, which the added thickness mostly repeats.", "note": "This is one small glass. Its step scatters from glass to glass by 0.6 to 1.2 V, depending on the layer, so only the mean of many is a prediction. A state's shares are as the DFT code divides it among the atoms, and another division would give other shares.", "zero_of_the_shifts": "The blank only adds HfO₂ to HfO₂, which should shift nothing, yet its vacuum step lies 0.21 ± 0.05 V from that of the stack with no layer, for an unknown cause. So the zero of these shifts is unsure by about that much, and those from the blank were mostly more negative than the measured ones. This layer's mean shift is negative from the blank and positive from the stack with no layer, so the calculation doesn't show which way it moves a threshold.", "threshold_shift_of_all_cells_V": {"mean": -0.005, "standard_error": 0.066, "cells": 126, "mean_from_the_stack_with_no_layer": 0.207}, "r2SCAN": {"vacuum_step_hafnia_less_silica_eV": -0.36, "slab_gap_eV": 3.338, "highest_filled_state_shares": {"O": 0.96, "Si": 0.0, "Hf": 0.04, "Zr": 0.0}, "lowest_empty_state_shares": {"O": 0.37, "Si": 0.02, "Hf": 0.2, "Zr": 0.4}, "threshold_shift_V": -0.639, "largest_force_left_eV_per_angstrom": 0.721, "dopants": {"Zr": {"effective_coordination_number": 5.0, "oxygen_bond_angstrom": 2.062, "share_of_its_oxygens_on_Si": 0.55, "share_of_its_oxygens_on_Hf": 0.7}}, "Si_O_Si_bridges": 37, "oxygens_on_one_Si": 22, "O_O_bonds": 0}, "structure_from_the_learned_potentials": {"cell_angstrom": [10.5, 10.5, 28.0], "elements": "O O Si O O O O Si Si O O Si O O O Si O O Si Si Si O O Si O O O Si O O Si Si O O O O O Si Si O O O Si Si O O Si O O Si O O O O O O O O O Si O Si Si O O O O Si Si O O Si O Hf O Hf O Hf Hf O O Hf Hf O O O O Hf O O O O O O O Hf O Hf O Hf O Hf O O Hf O O Hf O O O Hf O Hf O O O O O Hf O O O Hf O O O O Hf Hf O Hf Hf Hf O O O Hf O O O O O Hf Zr O Zr O O Zr O O O O Zr O", "tags": "011101000101001110010010000011001100010010101110111010100001101011110111112211121121222211222112111112122111222222221111121112121221121222211222111111111111", "positions_angstrom": [[2.293, 9.936, 7.315], [7.949, 0.524, 9.887], [4.013, 5.55, 12.0], [3.573, 2.031, 18.094], [10.026, 10.475, 7.52], [0.53, 7.302, 18.177], [7.614, 9.796, 6.211], [3.198, 8.731, 6.721], [0.568, 2.601, 8.788], [1.848, 0.614, 12.908], [9.346, 1.275, 5.423], [2.309, 9.544, 12.731], [1.461, 1.271, 8.796], [9.196, 4.045, 5.555], [9.514, 4.481, 15.977], [6.514, 6.231, 10.004], [3.736, 7.871, 15.487], [6.15, 9.936, 8.367], [1.002, 10.329, 8.214], [6.523, 6.312, 16.903], [3.392, 6.002, 7.597], [3.493, 7.612, 7.873], [9.224, 4.091, 12.874], [0.441, 7.893, 5.92], [5.853, 1.203, 6.405], [0.282, 7.858, 7.562], [1.754, 5.787, 7.663], [6.083, 5.442, 6.862], [7.185, 7.645, 10.535], [5.514, 0.383, 10.864], [0.398, 6.431, 8.372], [9.341, 2.633, 6.344], [7.586, 5.107, 10.608], [2.797, 5.242, 10.97], [2.081, 8.043, 5.648], [0.166, 2.857, 7.246], [4.703, 9.292, 6.239], [2.91, 4.131, 9.788], [6.062, 10.117, 6.75], [10.09, 9.16, 5.339], [3.345, 2.772, 10.553], [6.029, 2.026, 8.866], [2.141, 1.982, 17.318], [9.2, 10.286, 6.115], [0.746, 9.473, 9.548], [1.38, 3.868, 9.329], [0.451, 8.329, 10.61], [9.614, 5.577, 7.777], [9.687, 1.1, 11.848], [7.85, 4.209, 11.941], [9.715, 2.53, 9.664], [6.267, 6.156, 8.305], [3.905, 9.503, 12.666], [4.55, 5.86, 6.396], [7.381, 9.571, 12.533], [10.116, 6.56, 5.408], [7.469, 5.895, 6.089], [5.995, 3.833, 6.866], [8.076, 2.392, 7.324], [6.354, 0.564, 9.521], [1.665, 8.524, 11.659], [9.087, 5.544, 6.2], [8.801, 1.655, 10.63], [3.85, 4.76, 8.566], [9.533, 8.504, 11.35], [8.084, 7.33, 13.211], [5.194, 6.078, 10.973], [8.017, 8.234, 11.821], [6.465, 2.39, 7.348], [7.72, 2.644, 11.447], [0.45, 6.832, 9.928], [5.024, 8.739, 15.789], [1.497, 3.466, 17.105], [8.47, 4.115, 17.81], [4.742, 0.455, 20.651], [8.234, 1.717, 22.23], [9.042, 7.506, 15.57], [9.247, 8.017, 17.55], [1.359, 5.395, 18.326], [6.48, 2.868, 22.659], [6.934, 4.658, 13.231], [5.551, 0.062, 12.808], [9.98, 4.302, 21.128], [1.883, 5.724, 16.251], [4.742, 5.705, 20.646], [9.987, 0.426, 22.605], [1.231, 0.46, 20.647], [4.736, 6.964, 22.228], [1.642, 8.966, 14.139], [7.172, 5.213, 15.859], [9.99, 8.118, 22.657], [8.238, 8.433, 20.844], [4.739, 8.432, 20.839], [1.052, 1.095, 18.081], [4.546, 1.708, 13.481], [4.735, 1.717, 22.23], [6.203, 1.636, 18.17], [4.855, 3.851, 18.015], [6.462, 9.718, 19.041], [5.66, 3.323, 14.25], [4.945, 3.465, 16.029], [1.232, 1.717, 22.229], [9.34, 10.392, 14.352], [1.231, 3.184, 20.838], [1.233, 6.968, 22.224], [3.047, 9.627, 19.01], [0.346, 5.872, 14.207], [0.881, 4.074, 15.237], [6.491, 0.426, 22.602], [4.734, 3.179, 20.836], [2.984, 5.675, 22.59], [9.987, 9.554, 21.131], [8.23, 5.71, 20.647], [2.983, 4.298, 21.125], [8.232, 3.183, 20.84], [1.226, 5.708, 20.644], [1.941, 3.598, 13.625], [8.76, 2.221, 17.746], [6.683, 4.145, 18.811], [7.923, 0.545, 18.431], [10.475, 2.149, 14.826], [2.984, 8.115, 22.656], [3.081, 4.581, 18.935], [4.783, 0.292, 18.543], [7.843, 6.601, 17.874], [6.485, 5.675, 22.603], [8.153, 9.698, 16.782], [6.484, 8.116, 22.661], [0.832, 0.188, 15.068], [6.49, 9.55, 21.133], [8.242, 0.459, 20.649], [1.163, 9.701, 18.475], [7.934, 9.031, 14.804], [6.483, 4.302, 21.13], [10.093, 4.566, 18.865], [9.982, 2.869, 22.657], [2.984, 0.426, 22.598], [8.236, 6.965, 22.232], [2.983, 2.866, 22.655], [5.885, 9.514, 14.59], [0.551, 9.412, 16.568], [1.236, 8.434, 20.834], [9.981, 5.676, 22.6], [2.987, 9.55, 21.131], [2.183, 6.968, 14.66], [7.041, 1.816, 14.039], [8.991, 1.838, 13.54], [5.135, 5.808, 17.474], [4.693, 9.868, 16.827], [2.941, 2.44, 12.492], [4.431, 4.134, 12.748], [3.396, 6.473, 13.168], [2.301, 1.275, 15.852], [9.669, 9.576, 18.957], [8.774, 5.695, 14.44], [6.31, 7.731, 16.088]]}, "structure_after_r2SCAN": {"cell_angstrom": [10.5, 10.5, 28.0], "elements": "O O Si O O O O Si Si O O Si O O O Si O O Si Si Si O O Si O O O Si O O Si Si O O O O O Si Si O O O Si Si O O Si O O Si O O O O O O O O O Si O Si Si O O O O Si Si O O Si O Hf O Hf O Hf Hf O O Hf Hf O O O O Hf O O O O O O O Hf O Hf O Hf O Hf O O Hf O O Hf O O O Hf O Hf O O O O O Hf O O O Hf O O O O Hf Hf O Hf Hf Hf O O O Hf O O O O O Hf Zr O Zr O O Zr O O O O Zr O", "tags": "011101000101001110010010000011001100010010101110111010100001101011110111112211121121222211222112111112122111222222221111121112121221121222211222111111111111", "positions_angstrom": [[2.293, 9.936, 7.315], [7.992, 0.47, 9.791], [4.095, 5.499, 12.014], [3.742, 1.626, 17.869], [10.026, 10.475, 7.52], [0.721, 6.965, 18.072], [7.614, 9.796, 6.211], [3.198, 8.731, 6.721], [0.568, 2.601, 8.788], [2.149, 0.526, 12.411], [9.346, 1.275, 5.423], [2.523, 9.456, 12.543], [1.461, 1.271, 8.796], [9.196, 4.045, 5.555], [9.582, 4.209, 15.74], [6.574, 6.171, 9.978], [3.839, 7.615, 15.505], [6.15, 9.936, 8.367], [1.002, 10.329, 8.214], [6.658, 5.973, 16.7], [3.392, 6.002, 7.597], [3.493, 7.612, 7.873], [9.408, 4.051, 12.591], [0.441, 7.893, 5.92], [5.853, 1.203, 6.405], [0.282, 7.858, 7.562], [1.754, 5.787, 7.663], [6.083, 5.442, 6.862], [7.295, 7.576, 10.465], [5.58, 0.337, 10.845], [0.398, 6.431, 8.372], [9.341, 2.633, 6.344], [7.654, 5.002, 10.435], [2.875, 5.202, 10.983], [2.081, 8.043, 5.648], [0.166, 2.857, 7.246], [4.703, 9.292, 6.239], [2.948, 4.106, 9.792], [6.062, 10.117, 6.75], [10.09, 9.16, 5.339], [3.497, 2.749, 10.467], [6.029, 2.026, 8.866], [2.456, 1.621, 16.896], [9.2, 10.286, 6.115], [0.8, 9.446, 9.529], [1.411, 3.839, 9.354], [0.566, 8.28, 10.58], [9.614, 5.577, 7.777], [9.783, 0.996, 11.727], [7.989, 4.099, 11.751], [9.706, 2.542, 9.635], [6.267, 6.156, 8.305], [4.118, 9.274, 12.564], [4.55, 5.86, 6.396], [7.558, 9.524, 12.447], [10.116, 6.56, 5.408], [7.469, 5.895, 6.089], [5.995, 3.833, 6.866], [8.076, 2.392, 7.324], [6.388, 0.563, 9.5], [1.838, 8.373, 11.554], [9.087, 5.544, 6.2], [8.85, 1.574, 10.565], [3.85, 4.76, 8.566], [9.663, 8.473, 11.328], [8.209, 7.214, 13.073], [5.288, 6.032, 10.982], [8.141, 8.169, 11.724], [6.465, 2.39, 7.348], [7.748, 2.528, 11.36], [0.495, 6.784, 9.92], [5.173, 8.452, 15.641], [1.722, 3.079, 16.87], [8.731, 3.76, 17.631], [5.026, 0.09, 20.396], [8.518, 1.352, 21.975], [9.133, 7.217, 15.388], [9.438, 7.667, 17.338], [1.634, 5.024, 18.136], [6.764, 2.503, 22.404], [7.105, 4.594, 13.023], [5.676, -0.097, 12.753], [10.264, 3.938, 20.873], [2.019, 5.457, 16.124], [5.026, 5.34, 20.391], [10.271, 0.062, 22.35], [1.515, 0.096, 20.392], [5.02, 6.6, 21.972], [1.882, 8.978, 13.992], [7.137, 4.967, 15.487], [10.274, 7.753, 22.402], [8.522, 8.068, 20.589], [5.023, 8.067, 20.584], [1.373, 0.463, 17.345], [4.845, 1.633, 13.329], [5.019, 1.352, 21.975], [6.443, 1.32, 18.014], [5.098, 3.462, 17.881], [6.718, 9.365, 18.772], [5.906, 3.292, 14.192], [5.087, 3.135, 15.93], [1.516, 1.353, 21.974], [9.571, 10.146, 14.272], [1.515, 2.82, 20.583], [1.518, 6.603, 21.969], [3.319, 9.223, 18.749], [0.485, 5.711, 14.106], [1.027, 3.879, 15.062], [6.775, 0.062, 22.347], [5.018, 2.814, 20.58], [3.268, 5.31, 22.335], [10.271, 9.19, 20.876], [8.514, 5.346, 20.392], [3.267, 3.933, 20.87], [8.516, 2.819, 20.585], [1.51, 5.343, 20.389], [2.034, 3.446, 13.453], [9.042, 1.864, 17.5], [6.971, 3.783, 18.605], [8.181, 0.233, 18.246], [10.702, 1.903, 14.721], [3.268, 7.75, 22.401], [3.316, 4.175, 18.725], [5.032, -0.049, 18.31], [8.068, 6.154, 17.57], [6.769, 5.311, 22.348], [8.405, 9.388, 16.62], [6.768, 7.752, 22.406], [1.016, -0.055, 15.152], [6.774, 9.186, 20.878], [8.526, 0.095, 20.394], [1.453, 9.085, 18.182], [8.111, 8.801, 14.648], [6.767, 3.937, 20.875], [10.367, 4.182, 18.64], [10.266, 2.504, 22.402], [3.268, 0.061, 22.343], [8.52, 6.6, 21.976], [3.267, 2.502, 22.4], [6.063, 9.135, 14.404], [0.79, 8.701, 16.266], [1.521, 8.07, 20.578], [10.265, 5.312, 22.345], [3.272, 9.186, 20.876], [2.189, 6.913, 14.629], [7.321, 1.819, 14.084], [9.185, 1.564, 13.517], [5.335, 5.425, 17.359], [4.888, 9.732, 16.514], [3.161, 2.33, 12.395], [4.561, 4.112, 12.774], [3.45, 6.436, 13.159], [2.632, 1.127, 15.359], [9.976, 9.264, 18.692], [8.882, 5.461, 14.183], [6.434, 7.471, 16.063]]}, "run_times": ["melt and quench of 2 cells with the learned potential PET-MAD, 64 runs (156 atoms): 1,876 to 5,556 s each on 4 vCPUs (AMD EPYC, Intel Xeon).", "r²SCAN relaxation, 128 runs (156 atoms): 100 to 693 s each on 16 vCPUs (AMD EPYC, Intel Xeon).", "HSE06 single point, 4 runs (156 atoms): 367 to 879 s each on 16 vCPUs (AMD EPYC, Intel Xeon)."]}